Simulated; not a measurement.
{"formula": "Sr3Zn3Al8", "space_group": "Immm", "property": "optical response and colour of a metal", "method": {"name": "r²SCAN", "program": "dft", "known_error": "In our tests on 21 metals, its reflectance near 633 nm missed the measured one by 4 percentage points in the median, but by 19 to 28 in copper, TiN and AuAl₂, and in an earlier test by 38 in VN."}, "notes": ["The spectrum is that of independent particles, without local fields or spin–orbit coupling. The free electrons' damping isn't calculated, but taken as 0.1 eV. The transitions between bands are smeared by 0.1 eV, and their lifetimes, which would smooth peaks and dips, are left out.", "A reflectance is a flat surface's at normal incidence, and the colour is that of its mirror reflection in daylight. They and ε are means over polarisations. The film is free-standing and has that mean ε, and the sunlight is AM1.5G. The sphere is far smaller than the wavelength, and a value for a range is a mean over photon energy.", "The lowest plasmon is taken as the first energy at which ε₁ rises through zero with an ε₂ under 2, or under 5 if that zero is sharp. The strongest peak of energy loss can lie far higher. Over 8 eV ε₁ often grazes zero, so the plasmon can be many eV wide, and another zero could have counted. Its energy hasn't been tested against measurement."], "values": {"unscreened_plasma_energy_of_free_electrons_eV": 4.0, "least_unscreened_plasma_energy_over_polarisations_eV": 3.62, "polarisation_of_plasmon_and_onset": "along a", "lowest_plasmon_eV": 12.6, "interband_onset_eV": null, "reflectance_percent": {"450 nm": 64, "550 nm": 63, "633 nm": 63, "650 nm": 63}, "permittivity_at_633_nm": {"ε1": -6.0, "ε2": 29}, "interband_ε2": {"0.5 eV": 73, "0.75 eV": 60, "1 eV": 43, "1.25 eV": 31, "1.5 eV": 27, "2 eV": 28, "3 eV": 16, "5 eV": 3.8}, "plasmonic_quality_−ε1/ε2_at_633_nm": 0.21, "colour_CIELAB": {"L*": 83, "a*": 1, "b*": -1, "C*": 1}, "sunlight_absorbed_by_an_opaque_piece_percent": 35, "daylight_through_a_10_nm_film_percent": 16, "width_of_hyperbolic_range_eV": 0.0, "absorption_of_a_small_sphere_in_water_um2_per_um3": {"400 to 700 nm": 12, "700 to 1350 nm": 4.5}, "mean_interband_ε2_from_800_to_2500_nm": 45}, "structure": {"cell": {"a": 4.512, "b": 10.229, "c": 12.902}, "sites": [["Sr", "2a", 0, 0, 0], ["Sr", "4i", 0, 0, 0.3094], ["Zn", "2d", 0.5, 0, 0.5], ["Zn", "4h", 0, 0.2123, 0.5], ["Al", "8l", 0, 0.2809, 0.1315], ["Al", "8l", 0, 0.3634, 0.3379]], "relaxed_in": "r²SCAN", "starting_structure": "a calculated one from the Alexandria database"}, "ground_state": {"method": "r²SCAN", "program": "dft", "energy_above_hull_meV_per_atom": 119, "magnetic_order": "none"}, "notes_on_the_results": {"notes": ["The free electrons' plasma energy is 4.00 eV (4.4 along a, 4.0 along b and 3.6 along c). The plasmon is given for light polarised along a, where the crystal conducts best. That polarisation's ε₁ first rises through zero at 1.36 eV, but with an ε₂ of 25 that is too damped to count as a plasmon. The lowest zero that is sharp, or has little loss, is the plasmon at 12.60 eV.", "For light polarised along a, the ε₂ of the transitions between bands is already over 1 at 0.3 eV, the lowest energy that is looked at, so no onset is given. A clear window, in which it stays under 1 just above the plasmon, is looked for only where the plasmon lies under 5 eV.", "At 633 nm, depending on the polarisation, it reflects 61% along a, 60% along b and 68% along c, a contrast of 8 points.", "The absorption of a small sphere of it in water has no strong, clear peak between 0.5 and 5 eV, but rises to 112 μm² per μm³ by 5 eV. The sphere's plasmon needs ε₁ near −3.5 and a small ε₂.", "From 1.37 eV to 1.89 eV, ε₁ is negative for one polarisation and positive for another, and that is the widest of several such stretches. But to count as hyperbolic it has to be larger in size than ε₂ in both, and no such range is 0.05 eV wide. Within that stretch it comes nearest at 1.60 eV, where ε is 6.2 + 27i along a, −5.3 + 21i along b and 1.5 + 40i along c."]}, "run_times": {"this_property": ["r²SCAN single point with independent-particle optics (14 atoms, 288 k-points, 144-point k-mesh for the optics, 147 bands, k·p interpolation between the k-points): 30 s on 16 vCPUs (AMD EPYC)."]}}